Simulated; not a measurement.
{"material": "amorphous SiO₂/largely crystalline HfO₂ with an oxide layer of 75% Na and 25% Sn", "family": "dipole layers between amorphous silica and largely crystalline hafnia", "design": {"dopant": "Sn", "codopant": "Na", "share": 75}, "added_cations_1e14_per_cm2": {"Na": 5.44, "Sn": 1.81}, "method": "Learned potentials made this structure. NEP89 quenched the two films, and PET-MAD relaxed them, and then, with every mass set to 25 u, melted the middle of the stack at 5000 K, held it at 3200 K for 4.5 ps, cooled it to 1400 K in 9 ps and then to 100 K, and relaxed it. r²SCAN at 500 eV (PAW, Γ point, dipole correction) then relaxed it for up to 12 steps, towards 0.12 eV/Å. Atoms tagged 0 stayed where the potentials put them, and those tagged 2 moved as one body. The undoped stacks' and crystalline oxides' values were calculated beforehand in the DFT code, with the same PAW files. A threshold shift is the vacuum step of a blank, which is the same stack with a layer of HfO₂, less this stack's.", "check_against_measurements": "This method missed its check: for six elements, differences between mean shifts were 0.32 V off, where 0.25 was allowed and predicting no change gives 0.44. That supports a large change's direction, and not its size. The other quantities are unchecked. No measured shift was compared for Na. No measured shift was compared for Sn.", "limits": "There is no silicon channel, gate metal or fixed charge, and the layer was put at the interface by hand. The potentials have no explicit long-range electrostatics. PET-MAD's energies favour large dipoles more than r²SCAN's do, so it probably exaggerates differences between layers. The slab's free faces can set its gap. The melt's height is fixed by an assumed volume for each oxide, which the added thickness mostly repeats.", "note": "This is one small glass. Its step scatters from glass to glass by 0.6 to 1.2 V, depending on the layer, so only the mean of many is a prediction. A state's shares are as the DFT code divides it among the atoms, and another division would give other shares.", "zero_of_the_shifts": "The blank only adds HfO₂ to HfO₂, which should shift nothing, yet its vacuum step lies 0.26 ± 0.05 V from that of the stack with no layer, for an unknown cause. So the zero of these shifts is unsure by about that much, and those from the blank were mostly more negative than the measured ones.", "threshold_shift_of_all_cells_V": {"mean": -1.238, "standard_error": 0.077, "cells": 121, "mean_from_the_stack_with_no_layer": -0.966}, "r2SCAN": {"vacuum_step_hafnia_less_silica_eV": -0.098, "slab_gap_eV": 4.021, "highest_filled_state_shares": {"Si": 0.05, "O": 0.93, "Hf": 0.0, "Na": 0.02, "Sn": 0.0}, "lowest_empty_state_shares": {"Si": 0.05, "O": 0.6, "Hf": 0.1, "Na": 0.07, "Sn": 0.17}, "threshold_shift_V": -1.507, "largest_force_left_eV_per_angstrom": 0.081, "dopants": {"Na": {"effective_coordination_number": 3.78, "oxygen_bond_angstrom": 2.352, "share_of_its_oxygens_on_Si": 0.68, "share_of_its_oxygens_on_Hf": 0.44}, "Sn": {"effective_coordination_number": 4.75, "oxygen_bond_angstrom": 2.005, "share_of_its_oxygens_on_Si": 0.3, "share_of_its_oxygens_on_Hf": 0.7}}, "Si_O_Si_bridges": 42, "oxygens_on_one_Si": 12, "O_O_bonds": 0}, "structure_from_the_learned_potentials": {"cell_angstrom": [10.5, 10.5, 29.0], "elements": "Si Si O O Si O O Si O Si Si Si O O O O Si Si O O O O Si O O O O O Si O Si O O O O O Si O Si O Si O O O O O O O O O Si O Si Si Si Si O Si O O O O O Si Si O O O O O O Si O Hf O Hf O O O O O O O O O Hf O Hf Hf O O O O O O Hf Hf O Hf Hf O O O O O O Hf Hf O Hf Hf Hf O O Hf O Hf O O Hf O Hf O O Hf Hf O Hf O O O O O O Hf O O O O Hf O Hf O O Na Sn Sn O O Na O O Na O Na O Na O Na", "tags": "011000010001101000101101010110100101011010111000000101110001111011010101222121111121211212211212111121122221112122212222222212112221112211221111111111111111111", "positions_angstrom": [[4.136, 7.156, 6.573], [7.972, 5.472, 16.074], [7.62, 2.2, 11.12], [8.192, 3.64, 8.891], [0.783, 10.255, 6.225], [3.46, 0.611, 9.257], [5.888, 6.121, 8.791], [3.9, 6.403, 11.76], [10.328, 5.417, 8.169], [1.398, 2.364, 6.718], [1.23, 7.497, 6.144], [0.093, 5.456, 15.004], [6.676, 6.266, 15.494], [1.045, 3.868, 6.294], [2.453, 2.888, 10.128], [9.166, 0.664, 9.09], [3.33, 0.616, 7.649], [4.938, 7.411, 9.188], [8.116, 2.019, 13.721], [4.761, 0.127, 7.11], [5.788, 1.248, 12.725], [10.164, 4.953, 13.482], [5.347, 4.935, 7.769], [2.445, 8.324, 17.672], [4.253, 4.158, 8.678], [9.304, 6.318, 15.591], [7.31, 9.97, 7.326], [2.98, 8.553, 14.671], [10.229, 7.582, 11.201], [4.71, 5.647, 6.453], [8.568, 3.281, 10.429], [0.608, 2.029, 8.099], [0.932, 1.259, 5.589], [1.134, 0.66, 10.349], [3.703, 7.352, 8.131], [3.252, 5.162, 10.909], [5.804, 9.42, 7.394], [4.895, 3.039, 10.986], [8.763, 5.373, 12.667], [8.168, 1.87, 6.944], [0.027, 1.468, 9.498], [9.794, 10.191, 6.821], [3.867, 5.984, 14.956], [7.441, 4.964, 13.426], [2.713, 6.899, 12.728], [0.265, 6.257, 5.7], [1.03, 7.616, 7.773], [5.348, 8.243, 6.326], [2.071, 10.156, 7.243], [5.714, 8.797, 8.898], [7.937, 3.423, 7.317], [10.101, 2.698, 10.43], [8.584, 0.428, 7.568], [2.625, 1.287, 10.472], [3.778, 3.846, 10.164], [2.744, 6.966, 14.372], [6.418, 3.913, 7.141], [10.377, 4.962, 6.607], [2.784, 7.264, 5.716], [4.361, 7.518, 10.665], [0.346, 8.835, 11.838], [8.81, 4.641, 11.218], [7.873, 10.25, 12.285], [0.256, 6.779, 8.938], [4.586, 2.242, 12.404], [9.067, 6.914, 12.176], [2.973, 2.084, 7.02], [9.563, 7.734, 9.612], [0.846, 8.879, 5.373], [0.83, 6.463, 10.445], [8.918, 4.305, 6.362], [7.418, 1.242, 12.471], [3.544, 0.336, 23.562], [10.163, 7.334, 22.099], [6.03, 2.085, 21.799], [8.488, 5.67, 19.449], [6.027, 5.584, 21.806], [7.462, 5.306, 17.645], [4.515, 0.49, 15.921], [7.196, 0.397, 15.967], [4.333, 3.316, 13.558], [9.976, 7.314, 20.043], [0.778, 9.082, 21.807], [1.874, 5.332, 18.463], [0.776, 5.585, 21.812], [0.846, 7.251, 18.504], [9.866, 3.783, 19.814], [2.25, 2.085, 23.191], [5.93, 0.484, 17.524], [8.792, 3.833, 23.567], [8.753, 2.09, 21.603], [5.867, 3.563, 15.852], [9.883, 0.47, 19.95], [3.506, 2.091, 21.607], [4.828, 9.24, 17.797], [10.163, 3.834, 22.096], [3.441, 1.884, 19.526], [8.574, 3.976, 15.782], [0.474, 3.916, 17.914], [8.517, 2.12, 19.381], [6.028, 9.083, 21.804], [10.236, 9.086, 18.127], [7.263, 3.888, 19.706], [3.504, 9.082, 21.61], [3.541, 3.834, 23.565], [8.75, 5.583, 21.611], [2.249, 5.583, 23.196], [3.571, 8.968, 19.468], [4.691, 5.432, 17.93], [8.694, 9.093, 19.504], [2.249, 9.083, 23.194], [0.668, 0.507, 18.125], [8.792, 0.337, 23.558], [8.79, 7.334, 23.569], [7.498, 9.082, 23.192], [9.96, 5.75, 18.064], [10.166, 0.334, 22.09], [6.351, 3.833, 23.617], [3.501, 5.583, 21.609], [7.5, 2.085, 23.188], [3.541, 7.333, 23.564], [4.916, 0.335, 22.093], [6.353, 0.336, 23.617], [1.101, 3.832, 23.623], [3.541, 5.722, 19.501], [7.498, 5.583, 23.194], [5.197, 5.969, 12.538], [5.89, 3.876, 18.154], [1.103, 0.335, 23.617], [1.1, 7.336, 23.627], [6.35, 7.335, 23.619], [2.253, 0.115, 19.31], [7.594, 7.484, 19.185], [4.684, 0.29, 19.98], [4.912, 3.834, 22.092], [8.752, 9.08, 21.609], [4.407, 3.807, 19.927], [4.746, 7.339, 19.966], [0.778, 2.086, 21.804], [4.913, 7.332, 22.093], [7.453, 0.1, 19.001], [5.53, 5.036, 14.283], [4.715, 2.121, 17.996], [1.842, 2.485, 18.444], [0.972, 4.422, 11.474], [7.506, 2.339, 15.57], [3.213, 9.608, 16.322], [2.203, 7.408, 19.939], [3.277, 1.246, 11.959], [7.498, 9.196, 14.208], [0.714, 4.301, 15.957], [7.242, 2.296, 17.719], [1.338, 9.79, 13.438], [1.244, 6.606, 14.875], [7.956, 9.298, 10.352], [1.546, 0.231, 16.37], [5.94, 7.224, 17.584], [9.86, 2.064, 17.809], [3.669, 2.581, 15.712]]}, "structure_after_r2SCAN": {"cell_angstrom": [10.5, 10.5, 29.0], "elements": "Si Si O O Si O O Si O Si Si Si O O O O Si Si O O O O Si O O O O O Si O Si O O O O O Si O Si O Si O O O O O O O O O Si O Si Si Si Si O Si O O O O O Si Si O O O O O O Si O Hf O Hf O O O O O O O O O Hf O Hf Hf O O O O O O Hf Hf O Hf Hf O O O O O O Hf Hf O Hf Hf Hf O O Hf O Hf O O Hf O Hf O O Hf Hf O Hf O O O O O O Hf O O O O Hf O Hf O O Na Sn Sn O O Na O O Na O Na O Na O Na", "tags": "011000010001101000101101010110100101011010111000000101110001111011010101222121111121211212211212111121122221112122212222222212112221112211221111111111111111111", "positions_angstrom": [[4.136, 7.156, 6.573], [8.099, 5.436, 16.062], [7.627, 2.292, 11.127], [8.192, 3.64, 8.891], [0.783, 10.255, 6.225], [3.46, 0.611, 9.257], [5.888, 6.121, 8.791], [3.986, 6.359, 11.775], [10.328, 5.417, 8.169], [1.398, 2.364, 6.718], [1.23, 7.497, 6.144], [0.211, 5.445, 15.0], [6.782, 6.184, 15.479], [1.045, 3.868, 6.294], [2.452, 2.894, 10.132], [9.166, 0.664, 9.09], [3.33, 0.616, 7.649], [4.938, 7.411, 9.188], [8.116, 1.973, 13.696], [4.761, 0.127, 7.11], [5.832, 1.136, 12.584], [10.279, 4.973, 13.459], [5.347, 4.935, 7.769], [2.63, 8.322, 17.657], [4.253, 4.158, 8.678], [9.415, 6.303, 15.569], [7.31, 9.97, 7.326], [3.2, 8.493, 14.698], [10.317, 7.6, 11.208], [4.71, 5.647, 6.453], [8.608, 3.327, 10.429], [0.608, 2.029, 8.099], [0.932, 1.259, 5.589], [1.142, 0.652, 10.332], [3.703, 7.352, 8.131], [3.282, 5.149, 10.925], [5.804, 9.42, 7.394], [4.9, 2.983, 10.945], [8.872, 5.395, 12.657], [8.168, 1.87, 6.944], [0.024, 1.459, 9.498], [9.794, 10.191, 6.821], [3.966, 5.879, 14.921], [7.549, 4.947, 13.375], [2.842, 6.938, 12.751], [0.265, 6.257, 5.7], [1.03, 7.616, 7.773], [5.348, 8.243, 6.326], [2.071, 10.156, 7.243], [5.714, 8.797, 8.898], [7.937, 3.423, 7.317], [10.12, 2.698, 10.422], [8.584, 0.428, 7.568], [2.621, 1.296, 10.459], [3.791, 3.833, 10.168], [2.877, 6.927, 14.409], [6.418, 3.913, 7.141], [10.377, 4.962, 6.607], [2.784, 7.264, 5.716], [4.395, 7.504, 10.678], [0.493, 8.83, 11.834], [8.923, 4.699, 11.18], [8.035, 10.297, 12.139], [0.256, 6.779, 8.938], [4.644, 2.171, 12.364], [9.159, 6.952, 12.194], [2.973, 2.084, 7.02], [9.595, 7.75, 9.633], [0.846, 8.879, 5.373], [0.876, 6.466, 10.426], [8.918, 4.305, 6.362], [7.469, 1.233, 12.406], [3.714, 0.344, 23.556], [10.334, 7.342, 22.092], [6.2, 2.093, 21.792], [8.667, 5.677, 19.438], [6.198, 5.592, 21.8], [7.641, 5.276, 17.638], [4.742, 0.449, 15.885], [7.46, 0.381, 15.999], [4.434, 3.223, 13.536], [10.154, 7.323, 20.03], [0.949, 9.091, 21.8], [2.053, 5.342, 18.452], [0.947, 5.593, 21.806], [1.028, 7.26, 18.498], [10.047, 3.8, 19.798], [2.421, 2.093, 23.184], [6.113, 0.475, 17.511], [8.963, 3.841, 23.561], [8.924, 2.098, 21.597], [5.989, 3.513, 15.816], [10.059, 0.48, 19.945], [3.676, 2.1, 21.6], [5.003, 9.248, 17.799], [10.334, 3.842, 22.089], [3.616, 1.878, 19.529], [8.701, 3.955, 15.713], [0.651, 3.927, 17.925], [8.692, 2.118, 19.374], [6.199, 9.092, 21.797], [10.424, 9.102, 18.116], [7.438, 3.885, 19.716], [3.675, 9.09, 21.604], [3.712, 3.842, 23.559], [8.921, 5.591, 21.604], [2.42, 5.591, 23.189], [3.748, 8.977, 19.466], [4.876, 5.441, 17.924], [8.881, 9.096, 19.494], [2.42, 9.091, 23.188], [0.86, 0.528, 18.14], [8.963, 0.345, 23.551], [8.961, 7.342, 23.562], [7.669, 9.091, 23.185], [10.136, 5.76, 18.047], [10.337, 0.343, 22.084], [6.522, 3.841, 23.61], [3.672, 5.591, 21.602], [7.671, 2.093, 23.181], [3.711, 7.341, 23.557], [5.087, 0.343, 22.086], [6.524, 0.344, 23.61], [1.272, 3.841, 23.616], [3.718, 5.733, 19.491], [7.669, 5.591, 23.187], [5.29, 5.873, 12.494], [6.043, 3.866, 18.185], [1.274, 0.343, 23.61], [1.271, 7.344, 23.62], [6.521, 7.343, 23.613], [2.427, 0.123, 19.334], [7.779, 7.489, 19.166], [4.863, 0.294, 19.976], [5.083, 3.842, 22.085], [8.923, 9.088, 21.602], [4.591, 3.81, 19.913], [4.918, 7.348, 19.956], [0.949, 2.094, 21.797], [5.084, 7.34, 22.086], [7.639, 0.107, 18.994], [5.654, 4.972, 14.276], [4.882, 2.101, 17.988], [2.012, 2.497, 18.468], [1.005, 4.398, 11.466], [7.634, 2.321, 15.573], [3.407, 9.605, 16.315], [2.375, 7.419, 19.932], [3.305, 1.184, 11.929], [8.479, 9.456, 14.166], [0.831, 4.283, 15.938], [7.403, 2.31, 17.712], [2.333, 9.432, 12.763], [1.367, 6.597, 14.884], [7.877, 9.162, 10.341], [1.806, 0.292, 16.426], [6.126, 7.236, 17.57], [10.032, 2.075, 17.802], [3.766, 2.495, 15.727]]}, "run_times": ["melt and quench of 2 cells with the learned potential PET-MAD, 64 runs (159 atoms): 3,221 to 5,228 s each on 4 vCPUs (AMD EPYC, Intel Xeon).", "r²SCAN relaxation, 124 runs (159 atoms): 97 to 925 s each on 16 vCPUs (AMD EPYC, Intel Xeon).", "HSE06 single point, 4 runs (159 atoms): 355 to 766 s each on 16 vCPUs (AMD EPYC, Intel Xeon)."]}